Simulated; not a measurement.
{"formula": "Lu2Co2O7", "space_group": "I4_1/a", "property": "orbital make-up of the electronic states", "method": {"name": "r²SCAN+U (U = 2.3 eV on Co), with Löwdin's projections of the states", "program": "our DFT code", "known_error": "In our tests on eleven compounds of Cr to Ni, VASP's U, which acts on other orbitals than our DFT code's, gave the d states 1 to 9 points more of the valence edge, in one made the lowest empty state another band's, and moved the d states' centre up by up to 0.4 eV and the anion's p down by up to 0.6 in the five where those were compared, while another choice of orbitals often changes a share by 10 to 60% of itself."}, "notes": ["Our DFT code projects the states on free atoms' orbitals, made orthogonal by Löwdin's method, and our own script averages over energy, so counts and shares are approximate.", "A shell's centre is the mean energy of the middle 80% of its filled states, over all its element's atoms, and its marks are the means around their 10% and 90% points. Its count includes its share of the bonds, so a formally empty shell has one too.", "What a shell has below the lowest energy that is counted, as in the 2s bands of N, O and F, is left out, so its count can be short.", "Energies are from the valence-band top, and states are counted down to −12 eV. A shell may have gaps between its marks, so its centre is a mean and needn't be a level. Weight in a distant band can pull a mark far out, and the centre too.", "The U lowers the filled states of the shell that it acts on and raises the empty ones, so these figures depend on its size.", "The shares of the highest filled and the lowest empty state are means over any states that are degenerate with them. Those within 0.3 eV can differ, since a flatter band nearby can outweigh that state.", "The rest of the states lies in shells that aren't named, such as most elements' outer s, or in no orbital, as between the atoms. Most metals' empty p shells aren't projected on, so their neighbours' counts and shares take in part of that weight.", "The d shell of Lu is wide enough to take in part of the neighbours' states, so its weight in the filled states can be too high.", "r²SCAN puts Lu's filled 4f levels too high, so their centre is too shallow, and their share of the highest filled states can be too high.", "These states are calculated without spin–orbit coupling, which would split Lu 4f.", "The remaining notes are on the crystal's structure and ground state.", "In our tests on oxides, the gap in r²SCAN with a U missed measured ones by 0.5 eV on average, and was about as often too wide as too narrow.", "r²SCAN+U can choose the wrong magnetic order, or give one to a crystal that really has none.", "With a U, an order of the d orbitals can distort a crystal far more than it really does."], "caution": "The crystal's structure or ground state is in some doubt; see the notes after the results.", "structure": {"origin_choice": 2, "cell": {"a": 6.868, "c": 9.734}, "sites": [["Lu", "8c", 0, 0, 0], ["Co", "8d", 0, 0, 0.5], ["O", "4a", 0, 0.25, 0.125], ["O", "8e", 0, 0.25, 0.4205], ["O", "16f", 0.2045, 0.0448, 0.6226]], "relaxed_in": "r²SCAN+U (U = 2.3 eV on Co)", "starting_structure": "a calculated one from the Materials Project"}, "values": {"filled_shells": {"Lu 5d": {"electrons_per_atom": 1.1, "centre_eV": -3.29, "lower_mark_eV": -5.3, "upper_mark_eV": -1.0}, "Lu 4f": {"electrons_per_atom": 14.0, "centre_eV": -1.9, "lower_mark_eV": -2.4, "upper_mark_eV": -1.4}, "Co 3d": {"electrons_per_atom": 6.9, "centre_eV": -3.38, "lower_mark_eV": -5.7, "upper_mark_eV": -0.8}, "O 2p": {"electrons_per_atom": 4.9, "centre_eV": -2.73, "lower_mark_eV": -5.3, "upper_mark_eV": -0.6}}, "shares_within_0.3_eV_of_the_valence_band_top_percent": {"O 2p": 78, "Co 3d": 13, "Lu 4f": 7, "Lu 5d": 2, "the rest": 1}, "shares_within_0.3_eV_of_the_conduction_band_bottom_percent": {"Co 3d": 55, "O 2p": 34, "Lu 5d": 5, "the rest": 7}, "shares_of_the_highest_filled_state_percent": {"O 2p": 84, "Co 3d": 7, "Lu 4f": 7, "Lu 5d": 1, "the rest": 1}, "shares_of_the_lowest_empty_state_percent": {"Co 3d": 59, "O 2p": 27, "Lu 5d": 7, "the rest": 7}}, "ground_state": {"method": "r²SCAN+U", "program": "our DFT code", "energy_above_hull_meV_per_atom": 39, "magnetic_order": "antiferromagnetic"}, "notes_on_the_results": {"notes": ["The remaining notes are on the crystal's structure and ground state.", "The crystal's structure is within 0.1 Å of space group Fd-3m.", "The crystal's relaxation began in space group Fd-3m with 22 atoms in the primitive cell, and didn't keep that symmetry.", "The electrons with a U may settle in several states, and this is the lowest that a search found in this cell."]}, "run_times": {"this_property": ["Our DFT code, r²SCAN+U single point with density of states (22 atoms, 5×5×5 k-mesh, 12×12×12 k-mesh for the density of states, spin-polarised): 12 min on 16 vCPUs (Intel Xeon)."]}}